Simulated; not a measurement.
{"formula": "Si2ON2", "space_group": "Cmc2_1", "property": "electronic permittivity and Born charges", "method": {"name": "HSE06 perturbation theory, with the ions held, on the structure from r²SCAN", "program": "dft", "known_error": "In our tests of HSE06 on 19 crystals without moments, the electronic permittivity was typically 2% from the measured one, and at worst 35% too low."}, "notes": ["The indices and the reflectance, at normal incidence, hold well below the gap and above the vibrations, and the polarisability is by Clausius and Mossotti's relation. A single permittivity is a mean over directions, and the single index and the reflectance follow from the mean electronic permittivity. The principal indices are listed lowest first, and the birefringence is their spread.", "Tensors have x along a and y in the plane of a and b, and a Born tensor is that of the atom at its site's listed position, with a row for each direction of the field.", "The structure's stability wasn't tested in HSE06.", "The remaining notes are on the crystal's structure and ground state.", "The gap in r²SCAN is typically 20 to 30% too narrow, by our tests."], "structure": {"cell": {"a": 8.885, "b": 5.502, "c": 4.856}, "sites": [["Si", "8b", 0.1768, 0.1506, 0], ["O", "4a", 0, 0.2108, 0.0513], ["N", "8b", 0.2183, 0.1241, 0.6552]], "relaxed_in": "r²SCAN", "starting_structure": "a measured one from the Crystallography Open Database"}, "values": {"electronic_permittivity": 3.14, "refractive_index": 1.77, "principal_refractive_indices": [1.714, 1.783, 1.816], "birefringence": 0.103, "reflectance_below_the_gap": 0.077, "electronic_polarisability_Å3_per_formula_unit": 5.89, "electronic_permittivity_tensor": [[2.94, 0, 0], [0, 3.18, 0], [0, 0, 3.3]], "born_charges_e": [{"site": "Si", "mean": 3.34, "tensor": [[3.3, 0, -0.03], [0.36, 3.29, 0.02], [0.11, 0, 3.42]]}, {"site": "O", "mean": -1.99, "tensor": [[-3.46, 0, 0], [0, -1.24, -0.03], [0, 0.02, -1.28]]}, {"site": "N", "mean": -2.34, "tensor": [[-1.57, -0.49, 0.3], [-0.53, -2.68, -0.09], [0.23, -0.13, -2.78]]}]}, "measured": ["Measured: refractive index 1.74 (sinoite, at 589 nm, least principal value).", "Measured: refractive index 1.74 (at 589 nm, least principal value)."], "ground_state": {"method": "r²SCAN", "program": "dft", "energy_above_hull_meV_per_atom": 0, "magnetic_order": "none"}, "run_times": {"this_property": ["HSE06 single point (10 atoms, 3×3×3 k-mesh): 5 s on 16 vCPUs (AMD EPYC).", "HSE06 DFPT permittivity and Born charges with their ground state (10 atoms, 3×3×3 k-mesh, 4×4×4 k-mesh for the field's response in a reduced basis, 3×3×3 k-mesh for the exact exchange in that response): 8.6 min on 16 vCPUs (Intel Xeon).", "Together these used 2.3 vCPU-hours."]}}